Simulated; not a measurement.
{"material": "amorphous Fe₇₄Si₁₄Zr₁₂", "nominal_atomic_percent": {"Fe": 74.0, "Si": 14.0, "Zr": 12.0}, "how_its_cells_were_made": "The learned potential PET-OMat-S 1.0 cooled 4 melts of about 100 atoms (starting temperature 1900 K) at 21 K/ps, with its pressure corrected to DFT's, to 45% of their starting temperature, and then to 300 K in a few ps. VASP, in r²SCAN at one k-point, with collinear spin from a ferromagnetic start, then relaxed each glass's atoms and volume at 0 K. So fast a quench leaves more disorder than a real glass has, and the composition may really crystallise or unmix.", "cell": "Number 2 of 4. One cell's values scatter about the glass's.", "atoms_in_the_cell": {"Fe": 74, "Si": 14, "Zr": 12}, "structure": {"method": "A learned potential's quench, relaxed in r²SCAN by VASP.", "cubic_cell_side_angstrom": 10.964, "positions_angstrom": {"Fe": [[10.31, 3.07, 4.51], [8.14, 1.16, 3.6], [7.21, 2.66, 9.35], [4.68, 1.22, 1.04], [7.04, 5.14, 2.97], [0.56, 9.12, 4.16], [9.31, 2.13, 10.71], [10.78, 6.36, 7.51], [5.63, 4.12, 5.0], [7.07, 1.72, 0.68], [0.11, 5.76, 1.7], [10.21, 6.16, 9.88], [0.68, 10.77, 7.86], [2.03, 6.8, 7.11], [5.44, 9.48, 7.9], [6.94, 0.88, 7.66], [0.64, 8.72, 6.67], [10.72, 1.02, 3.38], [7.73, 7.58, 3.61], [0.16, 9.92, 1.97], [9.75, 4.02, 8.62], [7.47, 3.66, 7.06], [10.68, 7.94, 0.45], [10.09, 7.66, 2.89], [5.88, 5.52, 7.01], [4.56, 9.18, 5.37], [3.7, 6.16, 8.88], [5.43, 4.32, 9.02], [4.65, 0.36, 6.59], [8.74, 6.23, 1.35], [9.37, 5.38, 3.65], [3.05, 9.26, 7.41], [6.38, 1.79, 5.41], [9.3, 10.45, 7.47], [2.65, 1.93, 7.18], [6.51, 7.07, 1.7], [6.51, 7.72, 6.06], [2.49, 10.37, 9.29], [5.15, 2.75, 7.27], [1.15, 4.15, 0.22], [5.69, 8.88, 3.18], [5.69, 6.0, 10.74], [3.85, 8.34, 9.84], [8.46, 8.9, 1.19], [0.06, 1.8, 6.55], [7.94, 3.47, 4.52], [2.07, 9.11, 0.56], [2.5, 7.98, 5.12], [4.04, 7.42, 1.29], [10.15, 10.72, 5.36], [4.35, 9.94, 1.08], [9.87, 8.37, 8.68], [6.7, 10.64, 1.95], [0.76, 4.04, 6.99], [1.6, 7.65, 2.45], [3.21, 9.23, 3.14], [1.28, 8.11, 9.1], [4.85, 5.0, 1.86], [0.35, 1.72, 1.11], [4.91, 0.12, 3.87], [8.32, 6.31, 7.58], [9.03, 9.82, 3.37], [8.98, 3.02, 2.17], [0.95, 3.56, 2.68], [1.81, 6.67, 0.03], [7.33, 4.33, 0.7], [6.03, 7.24, 8.75], [8.71, 1.7, 6.05], [8.09, 7.45, 10.17], [3.97, 2.12, 5.07], [9.55, 4.71, 6.12], [3.31, 3.94, 3.66], [3.45, 4.88, 10.85], [1.41, 5.24, 9.01]], "Si": [[7.51, 5.72, 5.26], [5.28, 3.28, 0.09], [3.25, 3.56, 8.87], [7.73, 8.72, 7.83], [7.61, 5.13, 9.34], [3.12, 3.12, 1.39], [9.27, 1.57, 8.46], [6.01, 8.55, 10.93], [9.09, 0.45, 1.44], [1.66, 2.79, 4.96], [2.37, 0.61, 0.24], [4.33, 7.32, 6.87], [9.77, 4.29, 0.24], [2.51, 5.52, 2.13]], "Zr": [[4.61, 6.6, 4.06], [9.38, 7.85, 5.64], [3.34, 4.62, 6.36], [4.62, 1.03, 9.41], [2.5, 0.99, 2.8], [0.95, 2.18, 9.32], [7.64, 10.59, 9.98], [10.76, 10.45, 10.3], [2.11, 10.86, 5.46], [7.16, 10.2, 5.41], [5.75, 2.61, 2.83], [0.93, 5.8, 4.58]]}}, "density": {"method": "The volume that VASP's r²SCAN gave after the learned potential's quench.", "known_error": "Against 31 measured amorphous metals it was 3% high on average, and its root-mean-square error in a change was 9%.", "g_per_cm3": 7.08}}